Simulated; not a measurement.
{"formula": "Y2NiTiO6", "space_group": "R3", "property": "refractive index and optical absorption", "method": {"name": "r²SCAN+U by independent particles, moved to HSE06's gap, without excitons, local fields, phonons or spin–orbit coupling", "program": "dft", "known_error": "We have no test on magnets, and in our tests on 54 other crystals with direct gaps over 1.2 eV, it missed the refractive index measured below the gap by 3% on average."}, "notes": ["In a magnet one shift for all transitions is crude, and those within an ion's own shell, which colour many such crystals, are missing.", "The onsets share the error of HSE06's gap. In our tests on 44 magnetic insulators of 3d metals, HSE06 missed the measured gap, mostly an edge of absorption, by 0.7 eV on average, and was usually too wide.", "The remaining notes are on the crystal's structure and ground state.", "In our tests on oxides of divalent Mn or Ni, the gap in r²SCAN with a U was mostly too narrow, by up to 1.8 eV.", "r²SCAN+U can choose the wrong magnetic order, or give one to a crystal that really has none."], "values": {"refractive_index_at_long_wavelengths": 2.1, "electronic_permittivity": 4.42, "refractive_index_at_589_nm": 2.15, "refractive_index_at_589_nm_by_polarisation": {"across c": 2.17, "along c": 2.12}, "birefringence_at_long_wavelengths": 0.05, "birefringence_at_589_nm": 0.053, "abbe_number": 29, "onset_of_direct_absorption_at_1_per_μm_eV": 4.7, "onset_above_band_gap_eV": 0.06, "onset_of_direct_absorption_at_10_per_μm_eV": 4.77, "direct_absorption_at_589_nm_per_μm": 0, "efficiency_of_an_ideal_solar_cell_0.5_μm_thick_by_direct_absorption_percent": 0.0}, "structure": {"cell": {"a": 5.44, "c": 13.632}, "sites": [["Y", "3a", 0, 0, 0], ["Y", "3a", 0, 0, 0.4985], ["Ni", "3a", 0, 0, 0.7238], ["Ti", "3a", 0, 0, 0.2241], ["O", "9b", 0.0691, 0.7339, 0.2932], ["O", "9b", 0.0758, 0.36, 0.7961]], "relaxed_in": "r²SCAN+U (U = 2.4 eV on Ni and 1.4 eV on Ti)", "starting_structure": "a calculated one from the Alexandria database"}, "ground_state": {"method": "r²SCAN+U", "program": "dft", "energy_above_hull_meV_per_atom": 54, "magnetic_order": "antiferromagnetic"}, "notes_on_the_results": {"notes": ["Every transition is moved up by 1.07 eV, which makes the least direct gap 4.70 eV, as in HSE06. The band gap in HSE06 is 4.64 eV, and without phonons nothing is absorbed between the two.", "The transition across r²SCAN+U's least direct gap is weak: its Kane energy 2|p|²/m is 0.02 eV, as a mean over polarisations (0.03 across c and 0.00 along c). The first transition at that point whose mean Kane energy is 1 eV or more lies 2.69 eV higher. But absorption is strong just above that gap, so the transition across the least direct gap doesn't describe the edge.", "Up to 12 eV, the mean ε₂, smoothed by 0.1 eV, has peaks of 4.3 at 7.0 eV, 5.7 at 8.7 eV and 5.3 at 10.9 eV."]}, "run_times": {"this_property": ["HSE06 single point with band energies (20 atoms, 25 k-points, bands at 6 k-points, spin-polarised): 80 s on 16 vCPUs (AMD EPYC).", "r²SCAN+U single point with independent-particle optics (20 atoms, 196 k-points, 182 bands, k·p interpolation between the k-points, spin-polarised): 64 s on 16 vCPUs (AMD EPYC).", "r²SCAN+U single point with independent-particle optics (20 atoms, 196 k-points, 1 k-point for the optics, 73 empty bands, spin-polarised): 35 s on 16 vCPUs (AMD EPYC).", "Together these used 48 vCPU-minutes."]}}